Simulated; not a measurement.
{"formula": "Tl2CeS3", "space_group": "C2/m", "property": "relaxed structure and formation energy", "method": {"name": "r²SCAN+rVV10", "program": "our DFT code", "known_error": "On compounds with a large volume per atom in our tests, it missed measured formation enthalpies by 0.06 eV per atom and volumes by 1.7% on average. Its competing phases and elements may have used any of our builds. Put on one zero, their energies agreed within 0.13 meV per atom in nine of ten, but about one magnetic run in fifty ended in another state."}, "notes": ["A learned potential took the relaxation's first steps, and DFT finished it. No distortion of lower symmetry was looked for, except any that an order of spins or orbitals brings, so the crystal may be unstable against one.", "The values with spin–orbit coupling rest on a further run, with no atom moved. All the others leave it out. In our tests on six compounds, our DFT code and VASP differed by 0.01 eV per atom on average in the coupling's effect on the formation energy.", "The hull is built from a list of measured and predicted phases of these elements, in the same method. Most of those were relaxed by a learned potential and then loosely by DFT, which in a few left the potential's cell as it was.", "Without spin–orbit coupling, which lowers free atoms of Tl, Pb, Bi and Po, the cohesive energy is too high.", "A label such as Tl1 counts that element's sites, in the structure's order.", "The formation energy is relative to hcp Tl, fcc Ce and orthorhombic S₈.", "Our list of phases has no other structure of this formula, so none was compared.", "r²SCAN leaves the 4f electron of trivalent Ce at the Fermi level, which can make an insulator a metal. A partly filled 4f shell has several states in r²SCAN, and a calculation can end in one that is up to 0.1 eV per atom above the lowest.", "Without spin–orbit coupling, a narrow gap in r²SCAN+rVV10 of a compound of Sb, Te, Hg or Tl can be too wide as well as too narrow."], "caution": "Some of these results are doubtful; see the notes after them.", "values": {"formation_energy_eV_per_atom": -1.253, "energy_above_hull_meV_per_atom": 25, "cohesive_energy_eV_per_atom": 4.3, "band_gap_eV": 0.54, "gap_is_direct": false, "least_direct_gap_eV": 0.56, "density_g_per_cm3": 6.5, "volume_Å3_per_atom": 27.48, "magnetic_order": "none", "formation_energy_with_spin_orbit_eV_per_atom": -1.206, "band_gap_with_spin_orbit_eV": 0.46, "least_direct_gap_with_spin_orbit_eV": 0.47, "dimensions_of_bonding": 3, "is_polar": false, "nearest_neighbours_Å": {"Ce–S": 2.71, "Tl–S": 3.03}, "neighbours": {"Tl1": "6 S (2 at 3.03 and 4 at 3.30 Å) [TlS₆ octahedron, angles 77 to 103°]", "Tl2": "6 S (2 at 3.07 and 4 at 3.17 Å) [TlS₆ octahedron, angles 81 to 99°]", "Tl3": "6 S (2 at 3.05, 2 at 3.29 and 2 at 3.32 Å) and 1 Tl at 3.75 Å [TlS₆ octahedron, angles 75 to 111°]", "Ce": "6 S (2 at 2.71, 2 at 2.75 and 2 at 2.76 Å) [CeS₆ octahedron, angles 79 to 101°]", "S1": "2 Ce at 2.71 Å (101° apart) and 4 Tl (1 at 3.03, 1 at 3.07 and 2 at 3.29 Å)", "S2": "2 Ce at 2.75 and 2.76 Å (98° apart) and 4 Tl at 3.05 to 3.32 Å"}, "lowest_mixture_of_other_formulas": [{"formula": "Tl4CeS4", "space_group": "C2/m", "share_of_atoms": 0.72, "formation_energy_eV_per_atom": -1.008, "structure_is_from": "Alexandria"}, {"formula": "Ce3S5", "space_group": "Pnma", "share_of_atoms": 0.16, "formation_energy_eV_per_atom": -2.321, "structure_is_by_analogy": true}, {"formula": "TlCe2S6", "space_group": "Immm", "share_of_atoms": 0.12, "formation_energy_eV_per_atom": -1.504, "structure_is_by_analogy": true}], "energy_above_that_mixture_meV_per_atom": 25}, "structure": {"cell": {"a": 7.326, "b": 12.382, "c": 7.62, "beta": 107.42}, "sites": [["Tl", "2a", 0, 0, 0], ["Tl", "2d", 0, 0.5, 0.5], ["Tl", "4g", 0, 0.3487, 0], ["Ce", "4h", 0, 0.1692, 0.5], ["S", "4i", 0.191, 0, 0.6973], ["S", "8j", 0.2371, 0.1892, 0.2817]], "relaxed_in": "r²SCAN+rVV10", "before_relaxation": {"source": "a calculated one from the Alexandria database", "space_group": "C2/m", "cell": {"a": 7.385, "b": 12.607, "c": 7.742, "beta": 107.75}, "sites": [["Tl", "2a", 0, 0, 0], ["Tl", "2d", 0, 0.5, 0.5], ["Tl", "4g", 0, 0.3451, 0], ["Ce", "4h", 0, 0.1683, 0.5], ["S", "4i", 0.1887, 0, 0.6968], ["S", "8j", 0.2383, 0.19, 0.2874]]}}, "notes_on_the_results": {"notes": ["With a gap as narrow as this crystal's, r²SCAN+rVV10 can put the wrong valley lowest, as it does in Ge.", "Through their 6 S, Tl1 and Tl3 each share edges with 8 Tl and 4 Ce, and corners with 2 Tl (Tl–S–Tl 161 to 168°) and 4 Ce. Through its 6 S, Tl2 shares edges with 6 Tl and 6 Ce, and corners with 6 Tl (Tl–S–Tl 161 to 168°). Through its 6 S, Ce shares edges with 9 Tl and 3 Ce, and corners with 6 Tl.", "The relaxed crystal is itself among the listed phases, one from Alexandria.", "No moments survive from a start with parallel spins.", "The band gap is indirect, from a point near k = (0, 0.51, 0) to Γ. At their nearest, the two edges' k-points lie 0.26 Å⁻¹ apart. The least direct gap lies at a point near k = (0, 0.51, 0). Here k is in the reciprocal axes of the conventional cell.", "Spin–orbit coupling changes the gap by at most a third, and on average narrows the direct gaps by under a third of the least one, so the bands are taken not to be inverted by it.", "Its Ce comes out tetravalent, with no moment, which is doubtful in a compound without N, O, F or Cl: in our tests Ce was trivalent in all 30 such compounds that had a gap and a measured structure, though most of their formulas ask for that. So the real crystal, if it exists, may have moments on Ce, and then a narrower gap or none, whatever the method's usual error."]}, "run_times": {"relaxation_and_ground_state": ["The learned potential PET-MAD, first guess at the structure, which DFT may not use (12 atoms): 10 s on 4 vCPUs (AMD EPYC).", "Our DFT code, r²SCAN+rVV10 single point, 2 runs (12 atoms): 11 s (32 k-points) and 17 s (30 k-points, spin-polarised) on 4 vCPUs (Intel Xeon).", "Our DFT code, r²SCAN+rVV10 single point (12 atoms, 192 k-points): 14 s on 16 vCPUs (Intel Xeon).", "Our DFT code, r²SCAN+rVV10 relaxation, 2 runs (12 atoms): 5 s (135 k-points, 2 steps) and 14 s (63 k-points, 6 steps) on 16 vCPUs.", "Our DFT code, r²SCAN+rVV10 single point with band energies, 3 runs (12 atoms, 84 k-points): from 13 s (bands at 31 k-points) to 14 s (bands at 136 k-points) on 16 vCPUs (Intel Xeon), summing to 40 s.", "Our DFT code, r²SCAN+rVV10+SOC single point with band energies, 2 runs (12 atoms, 32 k-points): 11 s (with a search for the band edges over many further k-points) and 16 s (bands at 13 k-points) on 16 vCPUs.", "Together these used 29 vCPU-minutes."]}}